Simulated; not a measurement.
{"formula": "Ni3ZrS3", "space_group": "R-3", "property": "altermagnetism and spin splitting", "method": {"name": "r²SCAN", "program": "dft", "known_error": "Its classing of a given order agreed with a second analysis for all 137 antiferromagnets in our tests, so it is as sure as the calculated order and structure."}, "notes": ["The remaining notes are on the crystal's structure and ground state.", "r²SCAN can give a metal moments that are too large, or that the real one lacks, and can choose the wrong order."], "values": {"is_altermagnet": false, "largest_spin_moment_within_a_sphere_μB": 0.52}, "structure": {"cell": {"a": 6.303, "c": 18.167}, "sites": [["Ni", "18f", 0.0029, 0.347, 0.3772], ["Zr", "6c", 0, 0, 0.1669], ["S", "18f", 0.0012, 0.3252, 0.5836]], "relaxed_in": "r²SCAN", "starting_structure": "a calculated one from the Alexandria database"}, "ground_state": {"method": "r²SCAN", "program": "dft", "energy_above_hull_meV_per_atom": 72, "magnetic_order": "antiferromagnetic"}, "notes_on_the_results": {"notes": ["In the calculated order, spins are parallel out to 4.52 Å, and opposed in all of the Ni–Ni pairs at 4.87 Å and in all at 4.96 Å. The real crystal's pattern can be another.", "It isn't an altermagnet, since a translation takes one spin's atoms to the other's, which makes the two spins' bands the same at every k-point. None of the orders that were searched is one."]}}